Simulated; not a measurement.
{"formula": "Al2CO", "space_group": "R-3m", "property": "spin–orbit splittings at the band edges", "method": {"name": "r²SCAN with spin–orbit coupling", "program": "dft", "known_error": "In our tests on 11 semiconductors with no atom heavier than tellurium, r²SCAN's split-off energies were typically 5% under the measured ones (in Carrier and Wei, arXiv:cond-mat/0403409), while its gaps are usually too narrow, and its spin splittings have had only one test against measurement (Sakano et al., arXiv:1205.3005)."}, "notes": ["The bands, and so the gap, were made self-consistent with spin–orbit coupling, with no atom moved.", "The crystal has an inversion, which with time reversal keeps every level twofold, so no band's spins are split.", "The remaining notes are on the crystal's structure and ground state.", "The gap in r²SCAN is typically 20 to 30% too narrow, by our tests."], "values": {"r²SCAN_gap_without_the_coupling_eV": 1.21, "r²SCAN_gap_with_the_coupling_eV": 1.21, "valence_top_at": "Γ", "conduction_bottom_at": "Γ", "valence_spin_splitting_meV": 0, "valence_spin_splitting_coefficient_α_eV_Å": 0, "conduction_spin_splitting_meV": 0, "conduction_spin_splitting_coefficient_α_eV_Å": 0}, "structure": {"cell": {"a": 3.063, "c": 29.256}, "sites": [["Al", "3a", 0, 0, 0], ["Al", "3b", 0, 0, 0.5], ["Al", "6c", 0, 0, 0.2374], ["C", "6c", 0, 0, 0.1225], ["O", "6c", 0, 0, 0.3019]], "relaxed_in": "r²SCAN", "starting_structure": "a calculated one from the Alexandria database"}, "ground_state": {"method": "r²SCAN", "program": "dft", "energy_above_hull_meV_per_atom": 85, "magnetic_order": "none"}, "notes_on_the_results": {"notes": ["Without the coupling, neither edge is a threefold level that lies clear of the other bands, so no split-off energy is given."]}, "run_times": {"this_property": ["r²SCAN+SOC single point with band energies (8 atoms, 128 k-points, with a search for the band edges over many further k-points): 5 s on 16 vCPUs (AMD EPYC)."]}}